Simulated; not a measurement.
{"formula": "Mn2Pt5Si", "space_group": "Pbam", "property": "relaxed structure and formation energy", "method": {"name": "r²SCAN", "program": "our DFT code", "known_error": "On magnetic metals in our tests, it missed measured formation enthalpies by 0.08 eV per atom and volumes by 2% on average. Its competing phases and elements may have used any of our builds. Put on one zero, their energies agreed within 0.13 meV per atom in nine of ten, but about one magnetic run in fifty ended in another state."}, "notes": ["A learned potential took the relaxation's first steps, and DFT finished it. No distortion of lower symmetry was looked for, except any that an order of spins or orbitals brings, so the crystal may be unstable against one.", "The values with spin–orbit coupling rest on a further run, with no atom moved and the spins started along c. All the others leave it out. In our tests on six compounds, our DFT code and VASP differed by 0.01 eV per atom on average in the coupling's effect on the formation energy.", "The hull is built from a list of measured and predicted phases of these elements, in the same method. Most of those were relaxed by a learned potential and then loosely by DFT, which in a few left the potential's cell as it was.", "In our tests the cohesive energies of 22 transition metals missed by 0.4 eV per atom on average, and a compound carries its elements' errors in proportion.", "The states at the Fermi level are averaged over about 0.1 eV.", "A label such as Pt1 counts that element's sites, in the structure's order.", "The formation energy is relative to antiferromagnetic δ-Mn (lower in r²SCAN than its usual form), fcc Pt and diamond Si.", "Our list of phases has no other structure of this formula, so none was compared.", "r²SCAN can give a metal moments that are too large, or that the real one lacks, and can choose the wrong order."], "values": {"formation_energy_eV_per_atom": -0.67, "energy_above_hull_meV_per_atom": 40, "cohesive_energy_eV_per_atom": 5.61, "band_gap_eV": 0.0, "states_at_fermi_level_per_eV_per_atom": 0.18, "unenhanced_sommerfeld_coefficient_mJ_per_K2_per_mol_of_atoms": 0.42, "density_g_per_cm3": 15.79, "volume_Å3_per_atom": 14.64, "magnetic_order": "antiferromagnetic", "kind_of_order_is_decided_in_this_method": true, "net_moment_μB_per_formula_unit": 0.0, "formation_energy_with_spin_orbit_eV_per_atom": -0.638, "band_gap_with_spin_orbit_eV": 0.0, "states_at_fermi_level_with_spin_orbit_per_eV_per_atom": 0.19, "dimensions_of_bonding": 3, "is_polar": false, "nearest_neighbours_Å": {"Pt–Si": 2.5, "Mn–Pt": 2.66}, "neighbours": {"Mn": "10 Pt at 2.66 to 2.82 Å and 2 Si at 3.07 Å [cuboctahedron]", "Pt1": "4 Mn at 2.70 Å, 2 Si at 2.74 Å and 6 Pt (2 at 2.83 and 4 at 2.85 Å) [cuboctahedron]", "Pt2": "2 Si at 2.50 Å, 4 Mn at 2.70 to 2.82 Å and 7 Pt at 2.82 to 2.99 Å", "Pt3": "1 Si at 2.54 Å, 4 Mn (2 at 2.66 and 2 at 2.72 Å) and 7 Pt at 2.75 to 2.99 Å [cuboctahedron]", "Si": "8 Pt (4 at 2.50, 2 at 2.54 and 2 at 2.74 Å) and 4 Mn at 3.07 Å [distorted cuboctahedron]"}, "shortest_distances_of_other_pairs_Å": {"Mn–Mn": 3.57}, "lowest_mixture_of_other_formulas": [{"formula": "MnPt7Si2", "space_group": "I4/mmm", "share_of_atoms": 0.625, "formation_energy_eV_per_atom": -0.679, "structure_is_by_analogy": true}, {"formula": "MnPt", "space_group": "P4/mmm", "share_of_atoms": 0.375, "formation_energy_eV_per_atom": -0.76, "structure_is_from": "the Materials Project"}], "energy_above_that_mixture_meV_per_atom": 40}, "structure": {"cell": {"a": 5.471, "b": 10.661, "c": 4.015}, "sites": [["Mn", "4g", 0.179, 0.1425, 0], ["Pt", "2b", 0, 0, 0.5], ["Pt", "4g", 0.1885, 0.399, 0], ["Pt", "4h", 0.0601, 0.7359, 0.5], ["Si", "2d", 0, 0.5, 0.5]], "relaxed_in": "r²SCAN", "before_relaxation": {"source": "a calculated one from the Alexandria database", "space_group": "Pbam", "cell": {"a": 5.503, "b": 10.672, "c": 4.065}, "sites": [["Mn", "4g", 0.1774, 0.1419, 0], ["Pt", "2b", 0, 0, 0.5], ["Pt", "4g", 0.1884, 0.3985, 0], ["Pt", "4h", 0.0657, 0.7359, 0.5], ["Si", "2d", 0, 0.5, 0.5]]}}, "notes_on_the_results": {"notes": ["It has no gap, as the valence and conduction bands overlap, by at least 0.57 eV.", "With spin–orbit coupling it has no gap, as the valence and conduction bands overlap by at least 0.52 eV. Without it there is none, as they overlap by at least 0.57 eV. The two overlaps come from different k-points, so a change in them needn't all be the coupling's."]}, "run_times": {"relaxation_and_ground_state": ["The learned potential PET-OMat, first guess at the structure, which DFT may not use (16 atoms): 12 s on 4 vCPUs (Intel Xeon).", "Our DFT code, r²SCAN single point (16 atoms, 48 k-points, spin-polarised): 25 s on 4 vCPUs (Intel Xeon).", "Our DFT code, r²SCAN single point, 16 runs (spin-polarised): from 11 s (16 atoms, 192 k-points, light settings) to 46 s (32 atoms, 200 k-points) on 16 vCPUs, summing to 7.2 min.", "Our DFT code, r²SCAN relaxation, 2 runs (spin-polarised, 5 steps): 16 s (16 atoms, 180 k-points) and 53 s (32 atoms, 90 k-points) on 16 vCPUs.", "Our DFT code, r²SCAN single point with band energies, 3 runs (32 atoms, 200 k-points, spin-polarised): from 62 s (bands at 108 k-points) to 2.5 min (bands at 46 k-points) on 16 vCPUs, summing to 4.7 min.", "Our DFT code, r²SCAN single point with density of states (32 atoms, 54 k-points, 432-point k-mesh for the density of states, spin-polarised): 1.8 min on 16 vCPUs (Intel Xeon).", "Our DFT code, r²SCAN+SOC single point with density of states (32 atoms, 54 k-points, 432-point k-mesh for the density of states): 4.6 min on 16 vCPUs (Intel Xeon).", "Our DFT code, r²SCAN+SOC single point with band energies (32 atoms, 54 k-points, bands at 16 k-points): 2.4 min on 16 vCPUs (Intel Xeon).", "Together these used 5.8 vCPU-hours."]}}